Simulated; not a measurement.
{"formula": "GeNb2O6", "space_group": "Cc", "property": "point defect", "of": {"defect": "N on O's site", "site": ["O", "4a", 0.0599, 0.077, 0.2946]}, "method": {"name": "r²SCAN supercell at one k-point, searched from several starting structures in PBEsol, relaxed in VASP, given its energies by single points in our DFT code, corrected for its size, and set against HSE06's band edges", "program": "VASP 6.6.1 for the supercells' structures, with our DFT code for their energies, our DFT code for the band edges and the permittivity, and pydefect 0.10.1 for the correction", "known_error": "Twenty-four acceptors' levels were 0.26 eV from measured ones on average, and mostly too deep, and localised holes were up to 0.8 eV too deep; formation energies were 0.5 eV off for Schottky and Frenkel pairs, nearly all in halides, and a like calculation of neutral oxygen vacancies was 0.8 eV off. All those tests but the oxygen vacancies' had VASP's energies for the supercells, and not our DFT code's. The cells weren't relaxed again in our DFT code, which would usually change the energies only slightly."}, "notes": ["N₂ and O₂ are taken as no richer than at 1000 K and 1 bar, and all else is at 0 K.", "The remaining notes are on the crystal's structure and ground state.", "The gap in r²SCAN is typically 20 to 30% too narrow, by our tests."], "caution": "Some of these results are doubtful; see the notes after them.", "values": {"host_band_gap_eV": 2.69, "stable_charges": null, "transition_levels": [{"charges": "+1/0", "above_valence_band_eV": null, "below_conduction_band_eV": null}, {"charges": "0/-1", "above_valence_band_eV": null, "below_conduction_band_eV": null}], "formation_energy_with_fermi_level_at_valence_band_top_eV": {"+1": null, "0": 2.27, "-1": 3.23}, "formation_energy_with_fermi_level_in_mid_gap_eV": 1.89, "growth_for_these_energies": {"favours_the_defect": "most", "chemical_potentials_from_elements_at_0_K_eV": {"N": -1.03, "O": -2.73}, "in_equilibrium_with": ["the phases into which the crystal would decompose, in its place", "elemental Ge", "N₂ gas at 1000 K and 1 bar", "solid GeO₂ from the Materials Project"]}, "unpaired_electrons": {"+1": null, "0": 1, "-1": 0}}, "structure": {"cell": {"a": 16.862, "b": 4.876, "c": 5.574, "beta": 89.99}, "sites": [["Ge", "4a", 0, 0.1895, 0], ["Nb", "4a", 0.1627, 0.2457, 0.3805], ["Nb", "4a", 0.3255, 0.2567, 0.0232], ["O", "4a", 0.0599, 0.077, 0.2946], ["O", "4a", 0.1321, 0.4588, 0.6309], ["O", "4a", 0.2083, 0.0612, 0.0457], ["O", "4a", 0.2713, 0.4371, 0.3423], ["O", "4a", 0.3483, 0.0415, 0.7598], ["O", "4a", 0.4213, 0.4253, 0.0756]], "relaxed_in": "r²SCAN", "starting_structure": "a guess, made by putting other elements into another crystal's structure, and relaxing or resizing it with learned potentials"}, "ground_state": {"method": "r²SCAN", "program": "our DFT code", "energy_above_hull_meV_per_atom": 17, "magnetic_order": "none"}, "notes_on_the_results": {"notes": ["Charges from +1 to −1 were calculated, in a supercell of 72 atoms whose images lie 10.4 Å apart. There, at one mean-value k-point, away from Γ, VASP relaxed eleven defect structures with PBEsol, and then, with r²SCAN, the best at each charge that the defect held. A relaxation stops, often at its first step in the second functional, once it is predicted to gain under 4 meV more in the first or 8 meV in the second, and that gain is counted. One that runs out of steps may have up to 50 meV left. The size correction (after Kumagai and Oba) uses a static permittivity of 20 to 47 by axis. Of three sites it is on the one that is lowest at a charge of −1, by 0.05 and 0.25 eV in PBEsol. Its other charges were started only there, and on another site its levels may differ. Of the six sites that O has, only three were calculated.", "Aligned by the mean electrostatic potential, HSE06's valence-band top lies 0.31 eV below r²SCAN's, and its conduction-band bottom 0.35 eV above r²SCAN's, whose gap is 2.03 eV with the supercell's settings. Unless it is said below, a deep level stays put while those edges move, so its depth changes by that edge's shift.", "The formation energies and levels are from single points in our DFT code with r²SCAN, at the same k-point, on the structures that VASP relaxed: the perfect cell's and the defect's at charges of +1, 0 and −1, and also as the trapped hole distorts it. The elements' energies are our DFT code's too, as the chemical potentials are. The structures, the spins, the orbitals that decide which states count and the relaxation that follows a capture are VASP's. So are r²SCAN's own gap and band edges above, and the energy by which the perfect crystal traps a carrier, which therefore compares only roughly with the energies here.", "The level (+1/0) isn't settled, since if the localised hole comes out too deep, it comes out too near the valence band. At the level (0/−1) the hole is localised on a single Ge (one with 1 N and 2 O neighbours). Its energy is taken from the orbital that it empties, in the distorted cell with that orbital filled, since r²SCAN would spread it out, and moves with the valence-band top from r²SCAN to HSE06. In our tests holes that spread this far over their neighbours came out 0.2 to 0.3 eV too deep in a cell of the usual size.", "At a charge of −1, it has 1 Nb at 1.91 Å and 2 Ge at 1.93 to 1.96 Å, where O had 1 Nb at 1.98 Å and 2 Ge at 2.00 Å. At a charge of +1, it has 2 Ge at 1.78 to 1.96 Å and 1 Nb at 2.03 Å, where O had 1 Nb at 1.98 Å and 2 Ge at 2.00 Å. At a charge of 0 the defect has the localised hole. 36% of its orbital is on one Ge, with 11% on one N and 16% in all on two Nb nearby. The Ge's 2 bonds to O, of 1.91 to 2.06 Å, shorten by between 0.09 and 0.16 Å, and its bond to N, of 1.93 Å, shortens by 0.08 Å. The Ge moves 0.21 Å relative to those neighbours.", "These energies put the crystal 17 meV per atom above its competing phases of other formulas, which is within the functional's error, so it is taken as level with them, which narrows the chemical potentials' range or fixes them.", "The following capture's numbers are only for information, and aren't settled, since the carrier is loosely trapped, and in GaN such a one's emission came out 0.8 eV too low. At a charge of 0 the defect can capture an electron from the conduction-band bottom, which frees 1.73 eV. The atoms then move, by 2.3 amu^½ Å in mass-weighted distance, and give 0.70 eV to phonons, so the emission peaks at 1.03 eV. Of that relaxation, 0.25 eV is the correction for the cell's size, mostly for the ions' polarisation beyond it. The motion and its forces are only those within the cell. By the forces that set off that motion, the phonons' mean energy is 64 meV, and so the Huang–Rhys factor is 11. That makes the band 0.50 eV wide at half its height in the cold, and 0.54 eV at 300 K. The two states' parabolas cross 0.38 eV up, which is the classical barrier to capture without light. Any error in HSE06's gap passes into these energies.", "By this method a hole also traps itself in the perfect crystal, by 0.56 eV, so no more than the rest of its depth binds it to the defect.", "The charge 0 came out stable by no more than this method's error, so it may not be stable at all. Only the nearest neighbours are listed, so longer bonds may be left out. In such a compound of Nb, HSE06's gap may be too wide as well as too narrow, and the levels' depths err with it. The edges' error also passes into the formation energies of charged states, and of those with a shallow or localised carrier.", "With two or more holes, this defect may have a lower structure than the search found, since the atoms around it can then bond or move in more ways than were tried. So the values that this is likeliest to change aren't given, and the others are for the structures that were found."]}, "run_times": {"this_property": ["Our DFT code, r²SCAN single point (18 atoms, 36 k-points): 14 s on 4 vCPUs (Intel Xeon).", "Our DFT code, HSE06 single point with band energies (18 atoms, 36 k-points, bands at 2 k-points): 46 s on 16 vCPUs (AMD EPYC).", "Our DFT code, r²SCAN single point with band energies (18 atoms, 100 k-points, bands at 4 k-points): 39 s on 4 vCPUs (Intel Xeon).", "Our DFT code, r²SCAN DFPT Γ-point phonons, permittivity and Born charges with their ground state (18 atoms, 72 k-points, further k-points of its own for the field's response): 89 s on 16 vCPUs (AMD EPYC).", "pydefect, finite-size charge corrections, 16 runs: 2 to 3 s each on 4 vCPUs (AMD EPYC), summing to 36 s.", "Our DFT code, r²SCAN single point, 5 runs (72 atoms, 1 k-point): from 14 s (charged cell) to 41 s on 4 vCPUs (Intel Xeon), summing to 2.2 min.", "Our DFT code, r²SCAN single point with band energies (18 atoms, 100 k-points, bands at 14 k-points): 27 s on 4 vCPUs (Intel Xeon).", "Its runs, timed or not, include those on the perfect crystal, and any on an element, but not those behind its hull of competing phases."]}}